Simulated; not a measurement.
{"formula": "Ag2Au9Sn", "space_group": "P4/mmm", "property": "electric field gradients and quadrupole couplings", "method": {"name": "r²SCAN", "program": "dft", "known_error": "These runs use's own PAW data, which differ from the ground state's."}, "notes": ["The gradients are for atoms at rest. Vzz is the tensor's principal value of largest size. A coupling is the size of eQVzz/h, for the isotope's tabulated quadrupole moment Q (Stone, IAEA, INDC(NDS)-0833, 2021). A site's number counts its element's sites in the structure's order.", "Spin–orbit coupling is left out, which can move the gradients at and beside Au and Sn. In our tests it moved some heavy elements' by next to nothing, and Bi's in Bi₂Se₃ by over half."], "caution": "Some of these results are doubtful; see the notes after them.", "values": {"sites": {"Ag": {"Vzz_1e21_V_per_m2": null}, "Au1": {"Vzz_1e21_V_per_m2": -8.28, "asymmetry": 0.0, "Vzz_axis": "along c", "isotope": "197Au", "quadrupole_coupling_size_MHz": 109, "highest_NQR_line_MHz": 54.7}, "Au2": {"Vzz_1e21_V_per_m2": -5.03, "asymmetry": 0.26, "Vzz_axis": "at right angles to c", "isotope": "197Au", "quadrupole_coupling_size_MHz": 66.5, "highest_NQR_line_MHz": 33.6}, "Au3": {"Vzz_1e21_V_per_m2": -3.0, "asymmetry": 0.0, "Vzz_axis": "along c", "isotope": "197Au", "quadrupole_coupling_size_MHz": 39.7, "highest_NQR_line_MHz": 19.9}, "Au4": {"Vzz_1e21_V_per_m2": -5.59, "asymmetry": 0.02, "Vzz_axis": "at right angles to c", "isotope": "197Au", "quadrupole_coupling_size_MHz": 73.9, "highest_NQR_line_MHz": 36.9}, "Sn": {"Vzz_1e21_V_per_m2": 2.32, "asymmetry": 0.0}}}, "structure": {"cell": {"a": 4.168, "c": 12.398}, "sites": [["Ag", "2g", 0, 0, 0.3376], ["Au", "1c", 0.5, 0.5, 0], ["Au", "2e", 0, 0.5, 0.5], ["Au", "2h", 0.5, 0.5, 0.3376], ["Au", "4i", 0, 0.5, 0.1739], ["Sn", "1a", 0, 0, 0]], "relaxed_in": "r²SCAN", "starting_structure": "a calculated one from the Alexandria database"}, "ground_state": {"method": "r²SCAN", "program": "dft", "energy_above_hull_meV_per_atom": 36, "magnetic_order": "none"}, "notes_on_the_results": {"notes": ["In 10²¹ V/m², Vzz comes out as +0.45 (asymmetry 0.00) at Ag. That isn't given as a value, since it changes much with the k-points.", "At Au1, a coarser mesh of k-points changes the gradient by 7%.", "At Au2, a coarser mesh of k-points changes the gradient by 8%.", "At Au3, a coarser mesh of k-points changes the gradient by 6%.", "At Au4, a coarser mesh of k-points changes the gradient by 7%.", "By Löwdin's projections in the DFT code, Au1's d orbitals hold 9.73 electrons, and dxy + dx²−y² − (dxz + dyz)/2 − dz² is −0.05, with z along the axis of Vzz; Au2's d orbitals hold 9.79 electrons, and dxy + dx²−y² − (dxz + dyz)/2 − dz² is +0.01, with z along the axis of Vzz; Au4's d orbitals hold 9.76 electrons, and dxy + dx²−y² − (dxz + dyz)/2 − dz² is −0.01, with z along the axis of Vzz. These counts move charge from anions to cations, so they compare only between sites with like neighbours, and to about 0.03 electron. A positive imbalance makes Vzz more positive, but uneven p orbitals, which aren't counted, often outweigh it.", "The gradient at Au1, Au2, Au3 and Au4 is less sure than the known error says. Those of linear gold(I) were 11 to 38% too small, and those of square-planar gold(III) up to 1.9 mm/s off, most of all where the measured one is near zero.", "At Sn, a coarser mesh of k-points may change the gradient by up to a quarter, or by 0.04 × 10²¹ V/m² where it is small."]}, "run_times": {"this_property": ["r²SCAN single point with electric field gradients (12 atoms, 864 k-points): 91 s on 4 vCPUs (Intel Xeon).", "r²SCAN single point with electric field gradients on a coarser k-mesh as a check (12 atoms, 392 k-points): 58 s on 4 vCPUs (Intel Xeon).", "r²SCAN single point (12 atoms, 392 k-points): 48 s on 4 vCPUs (Intel Xeon).", "Together these used 13 vCPU-minutes."]}}